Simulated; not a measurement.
{"formula": "UV3O10", "space_group": "P-1", "property": "electric field gradients and quadrupole couplings", "method": {"name": "r²SCAN+U (U = 1 eV on uranium and 1 eV on V)", "program": "dft", "known_error": "In our tests on 74 crystals, none a known magnet or with a U, 83 quadrupole couplings lay typically 10% from the measured ones, but small ones can be far off, and in four salts with nearly degenerate d orbitals Fe's Mössbauer splittings were mostly 1.6 to 3 times too large."}, "notes": ["The gradients are for atoms at rest. Vzz is the tensor's principal value of largest size. A coupling is the size of eQVzz/h, for the isotope's tabulated quadrupole moment Q (Stone, IAEA, INDC(NDS)-0833, 2021). A site's number counts its element's sites in the structure's order.", "Spin–orbit coupling is left out, which can move the gradients at and beside U. In our tests it moved some heavy elements' by next to nothing, and Bi's in Bi₂Se₃ by over half.", "The gradients are those of the magnetic state, whose order, uneven filling of the orbitals or slight distortion can give a site a gradient or an asymmetry that the structure's symmetry forbids. Where it makes a site's atoms differ, the largest is given. An NQR line leaves out the hyperfine field of that order, which would split it.", "The remaining notes are on the crystal's structure and ground state.", "r²SCAN+U can choose the wrong magnetic order, or give one to a crystal that really has none.", "A U can give moments to a compound with one d electron that really has none, as it does the metal SrVO₃, and VO₂, whose ions really pair.", "With a U, an order of the d orbitals can distort a crystal far more than it really does."], "caution": "Some of these results are doubtful; see the notes after them.", "structure": {"cell": {"a": 6.908, "b": 6.949, "c": 8.864, "alpha": 67.01, "beta": 79.17, "gamma": 60.44}, "sites": [["U", "2i", 0.2491, 0.3811, 0.2495], ["V", "2i", 0.2419, 0.1099, 0.8069], ["V", "2i", 0.2531, 0.6631, 0.6957], ["V", "2i", 0.2537, 0.8789, 0.2571], ["O", "2i", 0.0368, 0.1905, 0.2484], ["O", "2i", 0.0436, 0.7959, 0.2387], ["O", "2i", 0.1728, 0.4071, 0.755], ["O", "2i", 0.2413, 0.7628, 0.4929], ["O", "2i", 0.242, 0.2756, 0.4668], ["O", "2i", 0.2568, 0.9974, 0.0057], ["O", "2i", 0.2576, 0.4854, 0.0326], ["O", "2i", 0.3311, 0.8405, 0.7431], ["O", "2i", 0.4558, 0.9708, 0.2484], ["O", "2i", 0.4622, 0.5676, 0.2594]], "relaxed_in": "r²SCAN+U (U = 1 eV on uranium and 1 eV on V)", "starting_structure": "a calculated one from the Materials Project"}, "values": {"sites": {"U": {"Vzz_1e21_V_per_m2": null}, "V1": {"Vzz_1e21_V_per_m2": 2.97, "asymmetry": 0.53, "Vzz_axis": "at 20° to its shortest bond (to O)", "isotope": "51V", "quadrupole_coupling_size_MHz": 3.73, "highest_NQR_line_MHz": 0.777}, "V2": {"Vzz_1e21_V_per_m2": -5.41, "asymmetry": 0.53, "Vzz_axis": "at 90° to its shortest bond (to O)", "isotope": "51V", "quadrupole_coupling_size_MHz": 6.8, "highest_NQR_line_MHz": 1.41}, "V3": {"Vzz_1e21_V_per_m2": -4.49, "asymmetry": 0.23, "Vzz_axis": "towards a neighbouring O", "isotope": "51V", "quadrupole_coupling_size_MHz": 5.64, "highest_NQR_line_MHz": 1.2}, "O1": {"Vzz_1e21_V_per_m2": -5.39, "asymmetry": 0.43, "isotope": "17O", "quadrupole_coupling_size_MHz": 3.34, "highest_NQR_line_MHz": 0.968}, "O2": {"Vzz_1e21_V_per_m2": -3.77, "asymmetry": 0.76, "isotope": "17O", "quadrupole_coupling_size_MHz": 2.33, "highest_NQR_line_MHz": 0.642}, "O3": {"Vzz_1e21_V_per_m2": -5.23, "asymmetry": 0.54, "isotope": "17O", "quadrupole_coupling_size_MHz": 3.24, "highest_NQR_line_MHz": 0.924}, "O4": {"Vzz_1e21_V_per_m2": 4.07, "asymmetry": 0.39, "isotope": "17O", "quadrupole_coupling_size_MHz": 2.52, "highest_NQR_line_MHz": 0.734}, "O5": {"Vzz_1e21_V_per_m2": 1.75, "asymmetry": 0.1, "isotope": "17O", "quadrupole_coupling_size_MHz": 1.09, "highest_NQR_line_MHz": 0.325}, "O6": {"Vzz_1e21_V_per_m2": 2.91, "asymmetry": 0.65, "isotope": "17O", "quadrupole_coupling_size_MHz": 1.8, "highest_NQR_line_MHz": 0.505}, "O7": {"Vzz_1e21_V_per_m2": 1.75, "asymmetry": 0.35, "isotope": "17O", "quadrupole_coupling_size_MHz": 1.08, "highest_NQR_line_MHz": 0.318}, "O8": {"Vzz_1e21_V_per_m2": -4.66, "asymmetry": 0.84, "isotope": "17O", "quadrupole_coupling_size_MHz": 2.89, "highest_NQR_line_MHz": 0.784}, "O9": {"Vzz_1e21_V_per_m2": 2.83, "asymmetry": 0.88, "isotope": "17O", "quadrupole_coupling_size_MHz": 1.75, "highest_NQR_line_MHz": 0.472}, "O10": {"Vzz_1e21_V_per_m2": -5.51, "asymmetry": 0.47, "isotope": "17O", "quadrupole_coupling_size_MHz": 3.41, "highest_NQR_line_MHz": 0.984}}}, "ground_state": {"method": "r²SCAN+U", "program": "dft", "energy_above_hull_meV_per_atom": 0, "magnetic_order": "antiferromagnetic"}, "notes_on_the_results": {"notes": ["In 10²¹ V/m², Vzz comes out as +75.0 (asymmetry 0.31) at U. That isn't given as a value, since the f shell may be partly filled, and this calculation can't be relied on for which of its orbitals are filled.", "By Löwdin's projections, V1's d orbitals hold 3.16 electrons, and dxy + dx²−y² − (dxz + dyz)/2 − dz² is −0.16, with z along the axis of Vzz; V2's d orbitals hold 3.15 electrons, and dxy + dx²−y² − (dxz + dyz)/2 − dz² is +0.02, with z along the axis of Vzz; V3's d orbitals hold 3.12 electrons, and dxy + dx²−y² − (dxz + dyz)/2 − dz² is −0.29, with z along the axis of Vzz. These counts move charge from anions to cations, so they compare only between sites with like neighbours, and to about 0.03 electron. A positive imbalance makes Vzz more positive, but uneven p orbitals, which aren't counted, often outweigh it.", "Where the asymmetry is near 1, Vzz's sign and axis say little.", "The remaining notes are on the crystal's structure and ground state.", "The crystal's relaxation began in space group Fddd with 28 atoms in the primitive cell, and didn't keep that symmetry.", "The electrons with a U may settle in several states, and this is the lowest that a search found in this cell."]}, "run_times": {"this_property": ["r²SCAN+U single point with electric field gradients (56 atoms, 72 k-points, spin-polarised): 4.5 min on 16 vCPUs (AMD EPYC).", "r²SCAN+U single point (56 atoms, 72 k-points, spin-polarised): 7.8 min on 16 vCPUs (AMD EPYC).", "Together these used 3.3 vCPU-hours."]}}